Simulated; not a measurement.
{"property": "adsorption energy", "adsorbate": "Rh(acac)3", "adsorbate_name": "tris(acetylacetonato)rhodium", "adsorbate_formula": "C15H21O6Rh", "surface": "bare Cu(111)", "series": ["Adsorption of the compounds M(acac)3 on bare Cu(111), changing the central atom M"], "definition": "The energy of the slab with one adsorbate, less those of the relaxed clean slab and the free adsorbate, so that a negative one means binding. It has no zero-point, thermal or spin–orbit term.", "method": "Plane-wave PAW DFT, with a dipole correction and Gaussian smearing of 0.2 eV, extrapolated to none. r²SCAN+rVV10 relaxed the slabs at a cutoff of 570 eV with a shifted 2×2 mesh, and their energies are single points with a shifted 3×3 mesh. rev-vdW-DF2 and vdW-DF2 each relaxed the lowest structure and its references again, with no search of its own (so a looser form may be lower in it) and with the slab scaled to its own lattice, at 510 eV (570 for vdW-DF2). The free adsorbate is in a box, at Γ with 0.01 eV of smearing, relaxed from a conformer that the learned potential OrbMol chose. The DFT code's cutoffs are the middle of a smooth edge, and its single points have its search for lower electronic states. The slab's runs have no spin.", "slab": "The slab was cut from the bulk crystal, with 4 atomic layers. The lowest 2 are held at the bulk's places. Its pattern was then repeated in a wider cell. Its cell has 108 Cu, and one adsorbate on one side, which is 0.67 per nm².", "search": "The learned potential PET-MAD with D3 and another learned potential proposed poses from 240 starts and 64 further moves. DFT took a few steps in 11 trials, and went on to relax 5. The search was for the whole molecule, and didn't look for its reactions, whose products may lie much lower. Whichever whole structure was lowest was relaxed further, with a tolerance of 0.005 eV/Å. DFT also started from the structure that was found for Co(acac)3 on the same slab, with Rh in place of Co. Starts were put in contact, so a barrier may lie between the gas and a structure here.", "known_errors": "Against 16 measured energies of NH₃ and small organic molecules on Cu, Ag, Au and Pt, r²SCAN+rVV10 failed our check. It missed them by 0.22 eV on average (31% of their mean), always binding too strongly, and changes between like cases by 0.22 eV (42%). The other methods' errors in the energies were 11% in rev-vdW-DF2, 34% in vdW-DF2 and 55% in RPBE (4 cases). None of those adsorbates had Rh. Against the RPA on its own structures, on Cu, Ru, Mo and TiN, r²SCAN+rVV10 bound molecules more strongly by 0.42 eV on average (44%, in 38 cases), and atoms and radicals by 0.45 eV (12%, in 17). rev-vdW-DF2 did so by 21% and 13%. In 70 random cases, two searches that were at least as thorough as this one differed by over 0.05 eV in five (by up to 1.2 eV, or about 50%), and in a sixth only one of them found a minimum with the molecule whole. So a lower structure is missed in a few per cent or more. In 25 cases, 1.3 to 2 times the area moved the energy by 0.02 eV on average (1%), and 0.19 at most. On ten metallic faces two more held layers moved CO's and O's energies by 0.06 eV on average (2%), and by 0.13 at most.", "doubts": ["Some of these results are doubtful; see the notes after them."], "adsorption_energy_eV": {"r²SCAN+rVV10": -2.02, "rev-vdW-DF2": -1.32, "vdW-DF2": -0.85}, "agreement": "The 3 functionals agree on the sign. They span 1.17 eV, or 58% of r²SCAN+rVV10's value.", "in_r²SCAN+rVV10": {"geometry": {"about": "A bond here is a distance within 0.4 Å of the sum of two covalent radii, or 0.3 Å with H.", "binding": "Its Rh is bonded to 1 Cu of the surface; 3 of its O are each bonded to 1 Cu of the surface. Within the adsorbate 1 Rh–O bond opened.", "bonds_to_the_surface": {"adsorbate Rh (which had bonds to 6 O) to surface Cu": {"ang": [2.53], "bond_index_ICOBI": [0.3]}, "adsorbate O (which had bonds to 1 C and 1 Rh) to surface Cu": {"ang": [2.02, 2.07, 2.14], "bond_index_ICOBI": [0.15, 0.1, 0.1]}}, "height_of_its_lowest_O_over_the_outermost_Cu_ang": 2.05, "its_most_changed_bonds_free_and_adsorbed_ang": {"Rh–O": [[1.997, 4.237], [1.997, 2.144], [1.996, 2.045], [1.997, 2.037]], "C–O": [[1.271, 1.296], [1.271, 1.291], [1.271, 1.282], [1.271, 1.26]], "C–C": [[1.4, 1.416], [1.503, 1.49], [1.503, 1.493], [1.4, 1.409]]}, "largest_move_in_the_slab_but_for_H_ang": {"Cu": 0.15}, "shortest_distance_to_its_periodic_images_ang": 2.43}, "parts_of_the_energy_eV": {"straining_the_slab": 0.16, "straining_the_adsorbate": 2.77, "between_its_periodic_images_without_the_slab": -0.07, "joining_the_two_in_those_shapes": -4.88}, "rVV10's_term_within_the_whole_eV": -1.51, "bader_charges_e": {"net_on_the_adsorbate's_atoms": -0.78, "at_its_closest_bonds_before_and_after": {"adsorbate Rh (which had bonds to 6 O)": [1.52, 1.07], "adsorbate O (which had bonds to 1 C and 1 Rh)": [-1.13, -1.22], "surface Cu": [-0.03, -0.03]}}, "dipole_of_the_free_adsorbate_debye": 0.01, "work_function_clean_and_covered_eV": [4.94, 3.48], "d_band_centre_of_the_clean_site_from_the_fermi_level_eV": {"Cu": -2.6}, "other_relaxed_structures": [{"binding": "No atom of it is within bonding distance of the surface, and it has no ordinary hydrogen bond.", "energy_from_the_same_zero_eV": -0.95}], "structure": {"about": "In Å, from the slab's nearest atom, with z along the outward normal.", "cell_ang": [[13.081, 0.0, 0.0], [-6.541, 11.329, 0.0], [0.0, 0.0, 30.0]], "adsorbate": ["Rh 3.66 0.44 2.27", "C 2.49 0.18 6.49", "C 2.64 -0.12 5.02", "O 3.42 0.64 4.39", "C 1.90 -1.20 4.48", "C 1.85 -1.68 3.18", "C 0.97 -2.85 2.89", "O 2.50 -1.23 2.16", "H 2.04 1.17 6.59", "H 1.87 -0.55 7.01", "H 3.47 0.22 6.95", "H 1.28 -1.73 5.19", "H 0.53 -3.27 3.79", "H 1.53 -3.63 2.36", "H 0.15 -2.53 2.23", "C 6.48 3.52 3.10", "C 5.93 2.16 2.78", "O 4.69 2.15 2.44", "C 6.75 1.04 2.91", "C 6.37 -0.31 2.90", "C 7.38 -1.36 3.27", "O 5.21 -0.76 2.65", "H 6.01 4.28 2.47", "H 6.24 3.75 4.14", "H 7.56 3.56 2.97", "H 7.79 1.24 3.16", "H 8.38 -1.09 2.89", "H 7.09 -2.32 2.86", "H 7.44 -1.44 4.36", "C 2.00 3.40 3.27", "C 1.24 2.25 2.72", "O 1.86 1.37 2.01", "C -0.13 2.10 2.97", "C -0.90 0.95 2.69", "C -2.26 0.83 3.30", "O -0.53 -0.02 1.95", "H 2.79 3.04 3.92", "H 1.36 4.10 3.80", "H 2.50 3.93 2.44", "H -0.60 2.88 3.56", "H -3.00 0.83 2.48", "H -2.50 1.64 3.99", "H -2.35 -0.13 3.81"], "nearest_atoms_of_the_slab": ["Cu 0.00 0.00 0.00", "Cu 2.22 1.30 -0.03", "Cu 2.24 -1.31 0.04", "Cu 0.03 -2.56 -0.15", "Cu 4.42 2.52 -0.04", "Cu 4.41 0.01 -0.11", "Cu 2.23 -3.82 -0.13", "Cu 2.22 3.83 -0.14", "Cu 6.59 3.79 -0.14", "Cu -2.19 1.28 -0.15", "Cu -2.17 -1.28 -0.11", "Cu 6.62 1.25 -0.09", "Cu -4.32 -0.01 -0.12", "Cu 0.01 2.57 -0.13", "Cu 4.40 5.04 -0.11", "Cu 6.59 -1.28 -0.14", "Cu 0.03 -5.05 -0.13", "Cu 4.43 -2.55 -0.12", "Cu 6.59 -3.79 -0.11", "Cu 8.76 -2.53 -0.11", "Cu -4.32 2.53 -0.12", "Cu 2.22 6.30 -0.10", "Cu -2.15 -3.79 -0.11", "Cu 8.76 5.03 -0.11", "Cu 0.03 5.06 -0.11"]}}, "as_the_other_functionals_relaxed_it": {"rev-vdW-DF2": {"lattice_longer_by_percent": 1.3, "bond_from_its_Rh_to_Cu_ang": 2.57}, "vdW-DF2": {"lattice_longer_by_percent": 5.4, "binding": "Its Rh is bonded to 1 Cu of the surface; 2 of its O are each bonded to 1 Cu of the surface. Within the adsorbate 1 Rh–O bond opened.", "bond_from_its_Rh_to_Cu_ang": 2.65}}, "orbital_levels_from_the_vacuum_eV": {"about": "An empty level within 1.2 eV of the vacuum is left out.", "r²SCAN+rVV10": {"free_adsorbate": {"highest_filled": -4.92, "lowest_empty": -1.69}}}, "notes_on_the_results": {"doubts": ["It counts as whole, but has 1 Rh–O bond stretched by over 18%, and so has gone part of the way to a reaction."]}, "runs_below": "They are those on the slab with its adsorbate, and any that ran out of memory. The references' had like inputs, and are left out with their warnings. The first steps were stopped after six on purpose, which the DFT code can call a failure.", "run_times": ["relaxations with a learned potential, and not DFT (151 atoms): 82 s on one shared H100.", "search for poses with the learned potential PET-MAD-S 1.6.0 and D3 (151 atoms): 3,219 s on 16 vCPUs (AMD EPYC).", "run in the DFT code that needed more memory, 11 runs: 227 to 410 s each on 8 vCPUs (AMD EPYC, AMD EPYC 9755, Intel Xeon).", "r²SCAN+rVV10 first steps from several poses in the DFT code, 3 runs (151 atoms): 1,012 to 2,768 s each on 16 vCPUs (AMD EPYC).", "r²SCAN+rVV10 relaxation, 6 runs (151 atoms): 255 to 2,899 s each on 16 vCPUs (AMD EPYC, AMD EPYC 9755, Intel Xeon, Intel Xeon 6975P-C).", "run in the DFT code that needed more memory: 1,665 s on 16 vCPUs (AMD EPYC 9755).", "r²SCAN+rVV10 single point (151 atoms): 1,401 s on 32 vCPUs (AMD EPYC 9755).", "r²SCAN+rVV10 single point (151 atoms): 927 s on 16 vCPUs (Intel Xeon 6975P-C).", "rev-vdW-DF2 relaxation (151 atoms): 1,619 s on 16 vCPUs (AMD EPYC 9755).", "rev-vdW-DF2 single point (151 atoms): 188 s on 32 vCPUs (AMD EPYC 9755).", "vdW-DF2 relaxation (151 atoms): 1,960 s on 16 vCPUs (AMD EPYC 9755).", "vdW-DF2 single point (151 atoms): 301 s on 32 vCPUs (AMD EPYC 9755)."]}